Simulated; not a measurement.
{"formula": "BaCa6O(PO4)4", "space_group": "R-3m", "property": "infrared spectrum", "method": {"name": "r²SCAN, from the harmonic vibrations at Γ and the Born charges", "program": "dft", "known_error": "In our tests of r²SCAN on 200 measured infrared and Raman lines of 41 crystals, half of the frequencies were within 1.6% and nine in ten within 7%, soft ones worst, but no intensity was compared with a measurement."}, "notes": ["By symmetry, the optical modes are 10A1g + 13Eg, seen in Raman spectra alone; 11A2u + 14Eu, seen in infrared spectra alone; and 3A1u + 3A2g, seen in neither.", "Only a few kinds of bond are examined in naming a mode's motion, so it may also stretch others.", "The lines are at their harmonic, transverse frequencies. Stability away from Γ wasn't calculated. Intensities are areas, averaged over directions and for a mole of the formula as it's written. A relative one has the largest as 100, and is null where symmetry forbids the line. Brackets give the direction of the field that is absorbed. Only the main shares of the kinetic energy are given.", "The remaining notes are on the crystal's structure and ground state.", "A measured crystal that otherwise matches it is reported with a distortion to a lower symmetry, which the calculated one lacks.", "The gap in r²SCAN is typically 20 to 30% too narrow, by our tests."], "values": {"infrared_active_lines": 25, "strongest_line_cm-1": 1033, "its_intensity_km_per_mol": 4427, "total_intensity_km_per_mol": 18111, "highest_polar_longitudinal_frequency_cm-1": 1137, "lines": [{"frequency_cm-1": 68, "symmetry": "Eg", "relative_intensity": null, "raman_active": true, "kinetic_energy": "O 55%, Ca 44%"}, {"frequency_cm-1": 75, "symmetry": "Eu (⊥ c)", "relative_intensity": 4, "raman_active": false, "kinetic_energy": "O 47%, Ba 34%, Ca 17%"}, {"frequency_cm-1": 95, "symmetry": "Eu (⊥ c)", "relative_intensity": 0, "raman_active": false, "kinetic_energy": "Ba 45%, O 32%, Ca 21%"}, {"frequency_cm-1": 97, "symmetry": "A2u (∥ c)", "relative_intensity": 4, "raman_active": false, "kinetic_energy": "Ba 81%"}, {"frequency_cm-1": 115, "symmetry": "A2g", "relative_intensity": null, "raman_active": false, "kinetic_energy": "O 98%", "motion": "turns PO₄ groups"}, {"frequency_cm-1": 116, "symmetry": "Eg", "relative_intensity": null, "raman_active": true, "kinetic_energy": "Ca 64%, O 26%"}, {"frequency_cm-1": 123, "symmetry": "A2g", "relative_intensity": null, "raman_active": false, "kinetic_energy": "Ca 64%, O 36%"}, {"frequency_cm-1": 146, "symmetry": "A1g", "relative_intensity": null, "raman_active": true, "kinetic_energy": "O 65%, P 26%", "motion": "shifts PO₄ groups"}, {"frequency_cm-1": 155, "symmetry": "A1u", "relative_intensity": null, "raman_active": false, "kinetic_energy": "Ca 68%, O 32%"}, {"frequency_cm-1": 156, "symmetry": "Eu (⊥ c)", "relative_intensity": 0, "raman_active": false, "kinetic_energy": "Ca 50%, O 33%, P 15%"}, {"frequency_cm-1": 172, "symmetry": "A2u (∥ c)", "relative_intensity": 20, "raman_active": false, "kinetic_energy": "Ca 43%, O 39%, P 16%"}, {"frequency_cm-1": 178, "symmetry": "Eg", "relative_intensity": null, "raman_active": true, "kinetic_energy": "O 41%, Ca 37%, P 22%", "motion": "shifts PO₄ groups"}, {"frequency_cm-1": 180, "symmetry": "Eu (⊥ c)", "relative_intensity": 30, "raman_active": false, "kinetic_energy": "O 47%, Ca 39%"}, {"frequency_cm-1": 184, "symmetry": "A1u", "relative_intensity": null, "raman_active": false, "kinetic_energy": "O 97%", "motion": "turns PO₄ groups"}, {"frequency_cm-1": 194, "symmetry": "Eg", "relative_intensity": null, "raman_active": true, "kinetic_energy": "O 50%, P 28%, Ca 22%", "motion": "shifts PO₄ groups"}, {"frequency_cm-1": 212, "symmetry": "A1g", "relative_intensity": null, "raman_active": true, "kinetic_energy": "O 63%, P 28%", "motion": "shifts PO₄ groups"}, {"frequency_cm-1": 217, "symmetry": "Eg", "relative_intensity": null, "raman_active": true, "kinetic_energy": "O 73%, Ca 26%", "motion": "turns PO₄ groups"}, {"frequency_cm-1": 225, "symmetry": "A2u (∥ c)", "relative_intensity": 18, "raman_active": false, "kinetic_energy": "O 58%, Ca 26%, P 16%", "motion": "shifts PO₄ groups"}, {"frequency_cm-1": 229, "symmetry": "Eu (⊥ c)", "relative_intensity": 0, "raman_active": false, "kinetic_energy": "O 93%", "motion": "turns PO₄ groups"}, {"frequency_cm-1": 257, "symmetry": "Eg", "relative_intensity": null, "raman_active": true, "kinetic_energy": "O 63%, Ca 35%", "motion": "turns PO₄ groups"}, {"frequency_cm-1": 262, "symmetry": "Eu (⊥ c)", "relative_intensity": 4, "raman_active": false, "kinetic_energy": "Ca 76%, O 22%"}, {"frequency_cm-1": 265, "symmetry": "A1g", "relative_intensity": null, "raman_active": true, "kinetic_energy": "Ca 86%"}, {"frequency_cm-1": 271, "symmetry": "A2g", "relative_intensity": null, "raman_active": false, "kinetic_energy": "O 65%, Ca 35%", "motion": "turns PO₄ groups"}, {"frequency_cm-1": 272, "symmetry": "A1u", "relative_intensity": null, "raman_active": false, "kinetic_energy": "O 71%, Ca 29%", "motion": "turns PO₄ groups"}, {"frequency_cm-1": 283, "symmetry": "Eu (⊥ c)", "relative_intensity": 29, "raman_active": false, "kinetic_energy": "Ca 49%, O 38%"}, {"frequency_cm-1": 291, "symmetry": "Eg", "relative_intensity": null, "raman_active": true, "kinetic_energy": "Ca 67%, O 26%"}, {"frequency_cm-1": 292, "symmetry": "A2u (∥ c)", "relative_intensity": 0, "raman_active": false, "kinetic_energy": "O 49%, Ca 44%"}, {"frequency_cm-1": 327, "symmetry": "Eu (⊥ c)", "relative_intensity": 22, "raman_active": false, "kinetic_energy": "O 90%"}, {"frequency_cm-1": 328, "symmetry": "A1g", "relative_intensity": null, "raman_active": true, "kinetic_energy": "Ca 90%"}, {"frequency_cm-1": 354, "symmetry": "A2u (∥ c)", "relative_intensity": 7, "raman_active": false, "kinetic_energy": "O 49%, Ca 49%"}, {"frequency_cm-1": 418, "symmetry": "Eg", "relative_intensity": null, "raman_active": true, "kinetic_energy": "O 99%", "motion": "bends PO₄ groups"}, {"frequency_cm-1": 433, "symmetry": "Eu (⊥ c)", "relative_intensity": 0, "raman_active": false, "kinetic_energy": "O 99%", "motion": "bends PO₄ groups"}, {"frequency_cm-1": 436, "symmetry": "Eg", "relative_intensity": null, "raman_active": true, "kinetic_energy": "O 98%", "motion": "bends PO₄ groups"}, {"frequency_cm-1": 470, "symmetry": "Eu (⊥ c)", "relative_intensity": 2, "raman_active": false, "kinetic_energy": "O 99%", "motion": "bends PO₄ groups"}, {"frequency_cm-1": 550, "symmetry": "Eu (⊥ c)", "relative_intensity": 14, "raman_active": false, "kinetic_energy": "O 76%, P 24%", "motion": "bends PO₄ groups"}, {"frequency_cm-1": 555, "symmetry": "A2u (∥ c)", "relative_intensity": 3, "raman_active": false, "kinetic_energy": "O 69%, P 29%", "motion": "bends PO₄ groups"}, {"frequency_cm-1": 562, "symmetry": "A1g", "relative_intensity": null, "raman_active": true, "kinetic_energy": "O 70%, P 29%", "motion": "bends PO₄ groups"}, {"frequency_cm-1": 578, "symmetry": "Eg", "relative_intensity": null, "raman_active": true, "kinetic_energy": "O 80%, P 20%", "motion": "bends PO₄ groups"}, {"frequency_cm-1": 581, "symmetry": "Eu (⊥ c)", "relative_intensity": 13, "raman_active": false, "kinetic_energy": "O 75%, P 24%", "motion": "bends PO₄ groups"}, {"frequency_cm-1": 587, "symmetry": "A2u (∥ c)", "relative_intensity": 5, "raman_active": false, "kinetic_energy": "O 74%, P 25%", "motion": "bends PO₄ groups"}, {"frequency_cm-1": 597, "symmetry": "A1g", "relative_intensity": null, "raman_active": true, "kinetic_energy": "O 71%, P 25%", "motion": "bends PO₄ groups"}, {"frequency_cm-1": 603, "symmetry": "Eg", "relative_intensity": null, "raman_active": true, "kinetic_energy": "O 77%, P 21%", "motion": "bends PO₄ groups"}, {"frequency_cm-1": 931, "symmetry": "A2u (∥ c)", "relative_intensity": 6, "raman_active": false, "kinetic_energy": "O 98%", "motion": "stretches P–O symmetrically"}, {"frequency_cm-1": 934, "symmetry": "A1g", "relative_intensity": null, "raman_active": true, "kinetic_energy": "O 98%", "motion": "stretches P–O symmetrically"}, {"frequency_cm-1": 977, "symmetry": "A2u (∥ c)", "relative_intensity": 0, "raman_active": false, "kinetic_energy": "O 99%", "motion": "stretches P–O symmetrically"}, {"frequency_cm-1": 978, "symmetry": "A1g", "relative_intensity": null, "raman_active": true, "kinetic_energy": "O 98%", "motion": "stretches P–O symmetrically"}, {"frequency_cm-1": 1006, "symmetry": "A2u (∥ c)", "relative_intensity": 72, "raman_active": false, "kinetic_energy": "O 59%, P 41%", "motion": "stretches P–O antisymmetrically"}, {"frequency_cm-1": 1011, "symmetry": "A1g", "relative_intensity": null, "raman_active": true, "kinetic_energy": "O 60%, P 40%", "motion": "stretches P–O antisymmetrically"}, {"frequency_cm-1": 1032, "symmetry": "Eg", "relative_intensity": null, "raman_active": true, "kinetic_energy": "O 56%, P 44%", "motion": "stretches P–O antisymmetrically"}, {"frequency_cm-1": 1033, "symmetry": "Eu (⊥ c)", "relative_intensity": 100, "raman_active": false, "kinetic_energy": "O 57%, P 43%", "motion": "stretches P–O antisymmetrically"}, {"frequency_cm-1": 1039, "symmetry": "A1g", "relative_intensity": null, "raman_active": true, "kinetic_energy": "O 60%, P 40%", "motion": "stretches P–O antisymmetrically"}, {"frequency_cm-1": 1073, "symmetry": "Eg", "relative_intensity": null, "raman_active": true, "kinetic_energy": "O 58%, P 42%", "motion": "stretches P–O antisymmetrically"}, {"frequency_cm-1": 1077, "symmetry": "Eu (⊥ c)", "relative_intensity": 53, "raman_active": false, "kinetic_energy": "O 58%, P 42%", "motion": "stretches P–O antisymmetrically"}, {"frequency_cm-1": 1092, "symmetry": "A2u (∥ c)", "relative_intensity": 1, "raman_active": false, "kinetic_energy": "O 58%, P 42%", "motion": "stretches P–O antisymmetrically"}]}, "structure": {"cell": {"a": 7.095, "c": 25.053}, "sites": [["Ba", "3a", 0, 0, 0], ["Ca", "18h", 0.1553, 0.8447, 0.4361], ["P", "6c", 0, 0, 0.1334], ["P", "6c", 0, 0, 0.317], ["O", "3b", 0, 0, 0.5], ["O", "6c", 0, 0, 0.1951], ["O", "6c", 0, 0, 0.3792], ["O", "18h", 0.1173, 0.8827, 0.7048], ["O", "18h", 0.1187, 0.8813, 0.1146]], "relaxed_in": "r²SCAN", "starting_structure": "a calculated one from the Open Quantum Materials Database"}, "ground_state": {"method": "r²SCAN", "program": "dft", "energy_above_hull_meV_per_atom": 0, "magnetic_order": "none"}, "notes_on_the_results": {"notes": ["The Born charges, as means over directions and each element's atoms, are 2.82 for Ba, 2.41 for Ca, 3.36 for P and −1.81 for O. A line's dipole needn't follow from the mean Born charges, since their principal values run from −2.94 to −1.32 for O."]}, "run_times": {"this_property": ["r²SCAN DFPT Γ-point phonons, permittivity and Born charges with their ground state (28 atoms, 25 k-points, further k-points of its own for the field's response): 39 s on 16 vCPUs (AMD EPYC)."]}}